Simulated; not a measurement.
{"formula": "Tb3CuSnS7", "space_group": "P6_3", "property": "point defect", "of": {"defect": "Zr on Tb's site"}, "method": {"name": "r²SCAN supercell at one k-point, searched from several starting structures in PBEsol, corrected for its size, and set against HSE06's band edges", "program": "VASP 6.6.1, with our DFT code for the band edges and the permittivity, and pydefect 0.10.1 for the correction"}, "notes": ["Charges from +1 to −1 were calculated, in a supercell of 48 atoms whose images lie 9.8 Å apart. There, at one mean-value k-point, away from Γ, VASP relaxed eleven defect structures with PBEsol, and then, with r²SCAN, the best at each charge that the defect held. A relaxation stops, often at its first step in the second functional, once it is predicted to gain under 4 meV more in the first or 8 meV in the second, and that gain is counted. One that runs out of steps may have up to 50 meV left. The size correction (after Kumagai and Oba) uses a static permittivity of 14.5 to 15.6 by axis.", "Where Zr has a partly filled d or f shell, its levels are less sure, since r²SCAN misplaces such a shell.", "The remaining notes are on the crystal's structure and ground state.", "Tb is calculated as trivalent, with its 4f electrons held in the core, so their moment and levels are left out. Its PAW file is pslibrary's, regenerated with an added f projector that was set by agreement with VASP.", "r²SCAN puts Cu's and Ag's filled d levels too high, so such a compound's gap is typically 0.6 to 1.1 eV too narrow, and can close.", "The ground state's values with spin–orbit coupling are our DFT code's without it, plus the changes that VASP finds in r²SCAN, since our DFT code can't add it with our PAW files that hold 4f electrons in the core."], "caution": "Some of these results are doubtful; see the notes after them.", "structure": {"cell": {"a": 9.756, "c": 6.251}, "sites": [["Tb", "6c", 0.1522, 0.3601, 0], ["Cu", "2a", 0, 0, 0.1122], ["Sn", "2b", "1/3", "2/3", 0.4342], ["S", "2b", "1/3", "2/3", 0.815], ["S", "6c", 0.0829, 0.5615, 0.2555], ["S", "6c", 0.1152, 0.2604, 0.5802]], "relaxed_in": "r²SCAN", "starting_structure": "a calculated one from the Materials Project"}, "values": {"host_band_gap_eV": 2.56, "stable_charges": null, "transition_levels": [{"charges": "+1/0", "above_valence_band_eV": null, "below_conduction_band_eV": null}], "formation_energy_with_fermi_level_at_valence_band_top_eV": {"+1": -0.31, "0": null}, "formation_energy_with_fermi_level_in_mid_gap_eV": 0.97, "growth_for_these_energies": {"favours_the_defect": "most", "chemical_potentials_from_elements_at_0_K_eV": {"Zr": -4.55, "Tb": -5.28}, "in_equilibrium_with": ["solid SnS₂ from the Materials Project", "solid Sn₂S₃ from the Materials Project", "solid Tb₂S₃ from the Materials Project", "solid Tb₂ZrS₅ from the Materials Project"]}}, "ground_state": {"method": "r²SCAN", "program": "our DFT code", "energy_above_hull_meV_per_atom": 1, "magnetic_order_without_4f_moments": "none"}, "notes_on_the_results": {"notes": ["Aligned by the mean electrostatic potential, HSE06's valence-band top lies 0.52 eV below r²SCAN's, and its conduction-band bottom 0.17 eV above r²SCAN's, whose gap is 1.88 eV with the supercell's settings. These values leave out spin–orbit coupling, which hardly changes the ground state's gap. The 4f electrons of Tb are held in the core, so any band edge, level or trapping that they would bring is left out. Unless it is said below, a deep level stays put while those edges move, so its depth changes by that edge's shift.", "The level (+1/0) isn't settled: at a charge of 0, the search for a trapped electron found only one that has at most a quarter of its orbital on any one atom, and whose depth this method can't give. Such a carrier can still be a small polaron that one atom shares with its neighbours. By r²SCAN or r²SCAN+rVV10, with the self-interaction taken out, most that we examined had over two thirds of their orbital on seven atoms.", "At a charge of +1, it has 7 S at 2.54 to 3.08 Å and 1 Cu at 2.99 Å, where Tb had 7 S at 2.73 to 3.15 Å and 1 Cu at 3.13 Å. At a charge of −1, it has 7 S at 2.55 to 3.01 Å and 1 Cu at 3.19 Å, where Tb had 7 S at 2.73 to 3.15 Å and 1 Cu at 3.13 Å.", "These energies put the crystal 1 meV per atom above its competing phases of other formulas, which is within the functional's error, so it is taken as level with them, which narrows the chemical potentials' range or fixes them.", "These further numbers aren't settled. A state at a charge of 0 isn't counted, since a carrier might trap itself more deeply. If it is counted, then by r²SCAN's own states, at +1, 0 and −1, the metastable (+1/0) lies 0.33 eV below the conduction-band bottom. A carrier in a wide orbital is counted from its band edge there, and moves with it from r²SCAN to HSE06. The energy of an electron in a wide orbital depends on the cell. At its one k-point, the perfect crystal's lowest empty level lies 0.12 eV above the conduction-band bottom. At a charge of 0 the search for a trapped electron found one that is bound by 0.54 eV, but only 24% of it lies on its leading atom. The distortion that traps the electron costs 0.48 eV, so that its light would peak at 1.54 eV.", "At a charge of −1, but for the move of the conduction-band bottom to HSE06's, electrons are bound hardly more deeply than in the perfect crystal, if at all, and may lie on the host. So that charge isn't counted. Whether a charge more negative than 0 is stable isn't known, since that turns on an energy that this method can't give.", "These numbers aren't settled, and are only for information. The charges that came out stable are +1 and −1. With the Fermi level at the valence-band top, the formation energy came out at 2.21 eV or less at a charge of 0 and 3.69 eV at −1. A bound isn't a run's energy, but that of the next charge with a weakly bound carrier added. Counted from the valence-band top, the runs put the level (+1/−1) at 2.00 eV.", "With the Fermi level less than 0.31 eV above the valence-band top its energy is below zero, so it would form until it had pushed the Fermi level back.", "Only the nearest neighbours are listed, so longer bonds may be left out. HSE06 often makes so wide a gap too narrow, by a few tenths of an eV or, in the widest, by over 2 eV, so levels may lie further from one edge or both than is given, and one just inside the true gap may be missed. The edges' error also passes into the formation energies of charged states, and of those with a shallow or localised carrier."], "on_the_method": {"known_error": "Twenty donors' levels were 0.15 eV from measured ones on average, but the seven deeper than 0.1 eV were 0.4 off and the worst 1.4; formation energies were 0.5 eV off for Schottky and Frenkel pairs, nearly all in halides, and a like calculation of neutral oxygen vacancies was 0.8 eV off."}}, "run_times": {"this_property": ["Our DFT code, r²SCAN single point (24 atoms, 36 k-points): 23 s on 4 vCPUs (AMD EPYC).", "Our DFT code, HSE06 single point with band energies (24 atoms, 36 k-points, bands at 1 k-point): 4.8 min on 16 vCPUs (AMD EPYC).", "Our DFT code, r²SCAN single point with band energies (24 atoms, 45 k-points, bands at 4 k-points): 35 s on 4 vCPUs (AMD EPYC).", "Our DFT code, r²SCAN DFPT Γ-point phonons, permittivity and Born charges with their ground state (24 atoms, 45 k-points, 288-point k-mesh for the field's response in a reduced basis): 32 min on 16 vCPUs (AMD EPYC).", "pydefect, finite-size charge corrections, 14 runs: 2 s each on 4 vCPUs (Intel Xeon), summing to 28 s.", "Its runs, timed or not, include those on the perfect crystal, and any on an element, but not those behind its hull of competing phases."]}}